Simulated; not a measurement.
{"formula": "Ru4RhAl5", "space_group": "P4/mmm", "property": "relaxed structure and formation energy", "method": {"name": "r²SCAN", "program": "dft", "known_error": "On alloys and other crystals with few anions or none in our tests, it missed measured formation enthalpies by 0.05 eV per atom and volumes by 1.5% on average. Its competing phases and elements may have used any of our builds. Put on one zero, their energies agreed within 0.13 meV per atom in nine of ten, but about one magnetic run in fifty ended in another state."}, "notes": ["A learned potential took the relaxation's first steps, and DFT finished it. No distortion of lower symmetry was looked for, except any that an order of spins or orbitals brings, so the crystal may be unstable against one.", "The hull is built from a list of measured and predicted phases of these elements, in the same method. Most of those were relaxed by a learned potential and then loosely by DFT, which in a few left the potential's cell as it was.", "In our tests the cohesive energies of 22 transition metals missed by 0.4 eV per atom on average, and a compound carries its elements' errors in proportion.", "The states at the Fermi level are averaged over about 0.1 eV.", "A label such as Ru1 counts that element's sites, in the structure's order.", "The formation energy is relative to hcp Ru, fcc Rh and fcc Al.", "Our list of phases has no other structure of this formula, so none was compared."], "structure": {"cell": {"a": 2.979, "c": 14.926}, "sites": [["Ru", "2g", 0, 0, 0.2], ["Ru", "2g", 0, 0, 0.4001], ["Rh", "1a", 0, 0, 0], ["Al", "1d", 0.5, 0.5, 0.5], ["Al", "2h", 0.5, 0.5, 0.1024], ["Al", "2h", 0.5, 0.5, 0.3]], "relaxed_in": "r²SCAN", "before_relaxation": {"source": "a calculated one from the Alexandria database", "space_group": "P4/mmm", "cell": {"a": 3.005, "c": 15.018}, "sites": [["Ru", "2g", 0, 0, 0.1999], ["Ru", "2g", 0, 0, 0.4001], ["Rh", "1a", 0, 0, 0], ["Al", "1d", 0.5, 0.5, 0.5], ["Al", "2h", 0.5, 0.5, 0.1027], ["Al", "2h", 0.5, 0.5, 0.2994]]}}, "values": {"formation_energy_eV_per_atom": -0.818, "energy_above_hull_meV_per_atom": 7, "cohesive_energy_eV_per_atom": 5.68, "band_gap_eV": 0.0, "states_at_fermi_level_per_eV_per_atom": 0.64, "unenhanced_sommerfeld_coefficient_mJ_per_K2_per_mol_of_atoms": 1.52, "density_g_per_cm3": 8.05, "volume_Å3_per_atom": 13.24, "magnetic_order": "none", "dimensions_of_bonding": 3, "is_polar": false, "nearest_neighbours_Å": {"Ru–Al": 2.56, "Rh–Al": 2.6}, "neighbours": {"Ru1": "8 Al (4 at 2.56 and 4 at 2.58 Å), 5 Ru (4 at 2.98 and 1 at 2.99 Å) and 1 Rh at 2.98 Å", "Ru2": "8 Al at 2.58 Å and 6 Ru (5 at 2.98 and 1 at 2.99 Å)", "Rh": "8 Al at 2.60 Å, 4 Rh at 2.98 Å and 2 Ru at 2.98 Å", "Al1": "8 Ru at 2.58 Å and 6 Al (4 at 2.98 and 2 at 2.99 Å)", "Al2": "4 Ru at 2.56 Å, 4 Rh at 2.60 Å and 6 Al (1 at 2.95, 4 at 2.98 and 1 at 3.06 Å)", "Al3": "8 Ru at 2.58 Å and 6 Al (1 at 2.95, 4 at 2.98 and 1 at 2.99 Å)"}, "lowest_mixture_of_other_formulas": [{"formula": "RuAl", "space_group": "Pm-3m", "share_of_atoms": 0.6, "formation_energy_eV_per_atom": -0.712, "structure_is_from": "the Materials Project"}, {"formula": "RuRhAl2", "space_group": "Fm-3m", "share_of_atoms": 0.4, "formation_energy_eV_per_atom": -0.995, "structure_is_from": "the Materials Project"}], "energy_above_that_mixture_meV_per_atom": 7}, "notes_on_the_results": {"notes": ["No lower state came from starting with parallel or opposed spins."]}, "run_times": {"relaxation_and_ground_state": ["The learned potential PET-MAD, first guess at the structure, which DFT may not use (10 atoms): 12 s on 4 vCPUs (AMD EPYC).", "r²SCAN single point, 7 runs (10 atoms): from 8 s (288 k-points, light settings) to 18 s (288 k-points, spin-polarised, light settings) on 4 vCPUs (AMD EPYC), summing to 95 s.", "r²SCAN single point, 4 runs (20 atoms, 144 k-points, spin-polarised, light settings): 10 to 16 s each on 16 vCPUs (AMD EPYC), summing to 50 s.", "r²SCAN relaxation, 2 runs (10 atoms): 7 s (324 k-points, 5 steps) and 11 s (676 k-points, 4 steps) on 16 vCPUs (AMD EPYC).", "r²SCAN single point with band energies (10 atoms, 507 k-points, bands at 169 k-points): 8 s on 16 vCPUs (AMD EPYC).", "Together these used 27 vCPU-minutes."]}}